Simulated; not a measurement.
{"formula": "CsBC2F8", "space_group": "P2_1/m", "property": "electric field gradients and quadrupole couplings", "method": {"name": "r²SCAN", "program": "dft", "known_error": "In our tests on 74 crystals, 83 quadrupole couplings of various elements lay typically 10% from the measured ones, and within 25% four times in five, though small ones can be far off."}, "notes": ["The gradients are for atoms at rest. Vzz is the tensor's principal value of largest size. A coupling is the size of eQVzz/h, for the isotope's tabulated quadrupole moment Q (Stone, IAEA, INDC(NDS)-0833, 2021). A site's number counts its element's sites in the structure's order.", "The remaining notes are on the crystal's structure and ground state.", "The gap of a halide in r²SCAN is typically 25 to 35% too narrow, by our tests."], "caution": "Some of these results are doubtful; see the notes after them.", "structure": {"cell": {"a": 5.966, "b": 7.516, "c": 8.189, "beta": 101.09}, "sites": [["Cs", "2e", 0.0113, 0.25, 0.2248], ["B", "2e", 0.6815, 0.25, 0.799], ["C", "2e", 0.422, 0.25, 0.8366], ["C", "2e", 0.6874, 0.25, 0.5975], ["F", "2e", 0.4253, 0.25, 1.0041], ["F", "2e", 0.4783, 0.25, 0.4949], ["F", "4f", 0.2018, 0.6061, 0.451], ["F", "4f", 0.2062, 0.5971, 0.1268], ["F", "4f", 0.2953, 0.1057, 0.7757]], "relaxed_in": "r²SCAN", "starting_structure": "a measured one from the Crystallography Open Database"}, "values": {"sites": {"Cs": {"Vzz_1e21_V_per_m2": 4.72, "asymmetry": 0.98, "isotope": "133Cs", "quadrupole_coupling_size_MHz": 0.392, "highest_NQR_line_MHz": 0.075}, "B": {"Vzz_1e21_V_per_m2": -1.2, "asymmetry": 0.85, "Vzz_axis": "at 87° to its shortest bond (to F)", "isotope": "11B", "quadrupole_coupling_size_MHz": 1.18, "highest_NQR_line_MHz": 0.655}, "C1": {"Vzz_1e21_V_per_m2": -6.22, "asymmetry": 0.01}, "C2": {"Vzz_1e21_V_per_m2": -6.15, "asymmetry": 0.0}, "F1": {"Vzz_1e21_V_per_m2": 26.2, "asymmetry": 0.0}, "F2": {"Vzz_1e21_V_per_m2": 26.4, "asymmetry": 0.05}, "F3": {"Vzz_1e21_V_per_m2": 26.1, "asymmetry": 0.05}, "F4": {"Vzz_1e21_V_per_m2": 14.9, "asymmetry": 0.11}, "F5": {"Vzz_1e21_V_per_m2": 26.4, "asymmetry": 0.04}}}, "ground_state": {"method": "r²SCAN", "program": "dft", "energy_above_hull_meV_per_atom": 310, "magnetic_order": "none"}, "notes_on_the_results": {"notes": ["By Löwdin's projections, B's p orbital along the axis of Vzz holds 0.77 electrons, and the two across it 0.54 each on average. These counts move charge from anions to cations, so they compare only between sites with like neighbours, and to about 0.03 electron. In our tests such counts followed large changes of a gradient, but not always those of about 10%.", "Where the asymmetry is near 1, Vzz's sign and axis say little."]}, "run_times": {"this_property": ["r²SCAN single point with electric field gradients (24 atoms, 120 k-points): 11 s on 16 vCPUs (Intel Xeon).", "r²SCAN single point (24 atoms, 120 k-points): 7 s on 16 vCPUs (AMD EPYC).", "Together these used 4.8 vCPU-minutes."]}}